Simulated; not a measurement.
{"formula": "Ba3Pd4Bi2As2", "space_group": "P-3m1", "property": "electric field gradients and quadrupole couplings", "method": {"name": "r²SCAN+rVV10", "program": "dft", "known_error": "In our tests on 74 crystals, 83 quadrupole couplings of various elements lay typically 10% from the measured ones, and within 25% four times in five, though small ones can be far off."}, "notes": ["The gradients are for atoms at rest. Vzz is the tensor's principal value of largest size. A coupling is the size of eQVzz/h, for the isotope's tabulated quadrupole moment Q (Stone, IAEA, INDC(NDS)-0833, 2021, and for Bi arXiv:2503.19488). A site's number counts its element's sites in the structure's order. The gradients are calculated with harder PAW data than usual, which can change the gradients at elements other than Bi by about a tenth.", "Spin–orbit coupling is left out, which can move the gradients at and beside Bi. In our tests it moved some heavy elements' by next to nothing, and Bi's in Bi₂Se₃ by over half."], "caution": "Some of these results are doubtful; see the notes after them.", "values": {"sites": {"Ba1": {"Vzz_1e21_V_per_m2": -6.67, "asymmetry": 0.0, "isotope": "137Ba", "quadrupole_coupling_size_MHz": 38.1, "highest_NQR_line_MHz": 19.0}, "Ba2": {"Vzz_1e21_V_per_m2": -2.01, "asymmetry": 0.0, "isotope": "137Ba", "quadrupole_coupling_size_MHz": 11.5, "highest_NQR_line_MHz": 5.74}, "Pd1": {"Vzz_1e21_V_per_m2": null}, "Pd2": {"Vzz_1e21_V_per_m2": null}, "Bi": {"Vzz_1e21_V_per_m2": -15.4, "asymmetry": 0.0, "Vzz_axis": "along c (towards a neighbouring Pd)", "isotope": "209Bi", "quadrupole_coupling_size_MHz": 158, "highest_NQR_line_MHz": 26.3}, "As": {"Vzz_1e21_V_per_m2": -12.2, "asymmetry": 0.0, "isotope": "75As", "quadrupole_coupling_size_MHz": 91.9, "highest_NQR_line_MHz": 45.9}}}, "structure": {"cell": {"a": 4.444, "c": 17.486}, "sites": [["Ba", "1a", 0, 0, 0], ["Ba", "2c", 0, 0, 0.2542], ["Pd", "2d", "1/3", "2/3", 0.1313], ["Pd", "2d", "1/3", "2/3", 0.5524], ["Bi", "2d", "1/3", "2/3", 0.4004], ["As", "2d", "1/3", "2/3", 0.8672]], "relaxed_in": "r²SCAN+rVV10", "starting_structure": "a calculated one from the Alexandria database"}, "ground_state": {"method": "r²SCAN+rVV10", "program": "dft", "energy_above_hull_meV_per_atom": 95, "magnetic_order": "none"}, "notes_on_the_results": {"notes": ["In 10²¹ V/m², Vzz comes out as +10.7 (asymmetry 0.00) at Pd1 and +3.57 (asymmetry 0.00) at Pd2. That isn't given as a value, since it's what is left of large parts that cancel, on which our codes have disagreed.", "At Bi, a coarser mesh of k-points changes the gradient by 11%.", "By Löwdin's projections, Bi's p orbital along the axis of Vzz holds 1.15 electrons, and the two across it 1.13 each on average. These counts move charge from anions to cations, so they compare only between sites with like neighbours, and to about 0.03 electron. In our tests an imbalance of under 0.2 electron followed the gradient poorly.", "At Ba1, Ba2 and As, a coarser mesh of k-points may change the gradient by up to a quarter, or by 0.04 × 10²¹ V/m² where it is small."]}, "run_times": {"this_property": ["r²SCAN+rVV10 single point with electric field gradients, 2 runs (11 atoms, 800 eV cutoff): 16 s (363 k-points) and 28 s (784 k-points) on 16 vCPUs (AMD EPYC).", "r²SCAN+rVV10 single point (11 atoms, 363 k-points): 12 s on 16 vCPUs (AMD EPYC).", "Together these used 15 vCPU-minutes."]}}